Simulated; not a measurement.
{"formula": "NiIr5Zn6", "space_group": "Cmmm", "property": "orbital make-up of the electronic states", "method": {"name": "r²SCAN, with Löwdin's projections of the states", "program": "our DFT code", "known_error": "In our tests on 61 crystals, our DFT code and VASP agreed within 0.05 eV on a centre and 1 point on a share nine times in ten, but another choice of orbitals often changes a share by 10 to 60% of itself, and typically moves a centre by 0.1 eV, or by 0.3 for an early metal's d and 0.7 for a metal's p."}, "notes": ["Our DFT code projects the states on free atoms' orbitals, made orthogonal by Löwdin's method, and our own script averages over energy, so counts and shares are approximate.", "A shell's centre is the mean energy of the middle 80% of its filled states, over all its element's atoms, and its marks are the means around their 10% and 90% points. Its count includes its share of the bonds, so a formally empty shell has one too.", "In our tests against measurement (in arXiv:1505.05245 and arXiv:2007.11150), r²SCAN put the d states of Zn and Cd 1.6 to 3.2 eV too high.", "Energies are from the Fermi level, and states are counted down to −12 eV, or −17 for Zn 3d. A shell may have gaps between its marks, so its centre is a mean and needn't be a level. Weight in a distant band can pull a mark far out, and the centre too.", "Densities of states are of both spins, and are converged to about 5%, except beside narrow peaks and in dips. Those at the Fermi level are averaged over about 0.1 eV, so beside a steep edge they take in its tail.", "The rest of the states lies in shells that aren't named, such as most elements' outer s, or in no orbital, as between the atoms. Most metals' empty p shells aren't projected on, so their neighbours' counts and shares take in part of that weight.", "These states are calculated without spin–orbit coupling, which would split Ir 5d."], "structure": {"cell": {"a": 4.211, "b": 12.632, "c": 5.987}, "sites": [["Ni", "2a", 0, 0, 0], ["Ir", "2d", 0, 0, 0.5], ["Ir", "4i", 0, 0.334, 0], ["Ir", "4j", 0, 0.3346, 0.5], ["Zn", "4l", 0, 0.5, 0.2433], ["Zn", "8n", 0, 0.1648, 0.2481]], "relaxed_in": "r²SCAN", "starting_structure": "a calculated one from the Alexandria database"}, "values": {"filled_shells": {"Ni 3d": {"electrons_per_atom": 9.0, "centre_eV": -1.4, "lower_mark_eV": -3.0, "upper_mark_eV": -0.6}, "Ir 5d": {"electrons_per_atom": 8.5, "centre_eV": -2.33, "lower_mark_eV": -5.6, "upper_mark_eV": -0.5}, "Zn 3d": {"electrons_per_atom": 9.9, "centre_eV": -6.88, "lower_mark_eV": -7.4, "upper_mark_eV": -5.7}}, "states_at_the_fermi_level_per_eV_per_atom": 0.51, "mean_states_per_eV_per_atom_in_ranges_from_the_fermi_level": {"−1.5 to 0 eV": 1.25, "−0.3 to 0 eV": 0.83, "0 to 0.3 eV": 0.39, "0 to 1.5 eV": 0.25}, "shares_at_the_fermi_level_percent": {"Ir 5d": 71, "Ni 3d": 9, "Zn 3d": 3, "the rest": 17}, "states_at_the_fermi_level_per_eV_per_atom_of_its_element": {"Ni 3d": 0.58, "Ir 5d": 0.87, "Zn 3d": 0.03}}, "ground_state": {"method": "r²SCAN", "program": "our DFT code", "energy_above_hull_meV_per_atom": 49, "magnetic_order": "none"}, "notes_on_the_results": {"notes": ["Within 1.5 eV of the Fermi level the density of states, per eV and atom and averaged over about 0.1 eV, is highest (1.64) at −0.70 eV. It stays above half of that from −2.03 to −0.12 eV, which reaches beyond those 1.5 eV. Within 1.5 eV of the Fermi level it is lowest (0.14) at +0.95 eV."]}, "run_times": {"this_property": ["Our DFT code, r²SCAN single point with density of states (12 atoms, 486 k-points, 3,179-point k-mesh for the density of states): 28 s on 16 vCPUs (AMD EPYC)."]}}